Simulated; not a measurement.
{"formula": "KCdGeAs2", "space_group": "P-1", "property": "effective masses", "method": {"name": "r²SCAN+rVV10 without spin–orbit coupling or phonons, as the bare bands' conductivity masses, averaged over each edge's carriers at 300 K", "program": "The DFT code and BoltzTraP2 26.3.1", "known_error": "In our tests against HSE06 with spin–orbit coupling, r²SCAN's mean masses were 8% off for the electrons of 12 semiconductors and 13% off for the holes of nine, which were mostly too light."}, "notes": ["A carrier's mass is the harmonic mean over directions.", "The distance to the next band is the least at one k-point, among the states within 0.1 eV of the edge.", "Coordinates of k are in the reciprocal axes of the conventional cell."], "caution": "The crystal's structure or ground state is in some doubt; see the notes after the results.", "values": {"electron_mass_mₑ": 0.44, "electron_masses_by_direction_mₑ": {"at 19° from [01−1]": 0.25, "at 14° from [111]": 0.47, "at 17° from [1−10]": 1.5}, "electron_density_of_states_mass_mₑ": 0.64, "effective_density_of_conduction_states_at_300_K_per_cm3": 1.3e+19, "conduction_bottom_at": "Γ", "distance_to_the_next_conduction_band_eV": 0.38, "hole_mass_mₑ": 0.9, "hole_masses_by_direction_mₑ": {"at 11° from the normal to the ab plane": 0.37, "at 3° from b": 1.7, "at 2° from the normal to the bc plane": 36}, "hole_density_of_states_mass_mₑ": 2.5, "effective_density_of_valence_states_at_300_K_per_cm3": 9.8e+19, "valence_top_at": "zone-boundary point k = (0, 0.5, 0)", "distance_to_the_next_valence_band_eV": 0.27}, "structure": {"cell": {"a": 7.96, "b": 8.376, "c": 8.704, "alpha": 71.16, "beta": 75.23, "gamma": 73.76}, "sites": [["K", "2i", 0.0442, 0.2299, 0.1777], ["K", "2i", 0.0601, 0.1942, 0.6899], ["Cd", "2i", 0.4749, 0.8286, 0.6664], ["Cd", "2i", 0.4934, 0.8987, 0.1855], ["Ge", "2i", 0.3397, 0.5515, 0.5268], ["Ge", "2i", 0.4537, 0.5857, 0.0995], ["As", "2i", 0.2494, 0.4444, 0.3333], ["As", "2i", 0.2577, 0.8704, 0.465], ["As", "2i", 0.2704, 0.4088, 0.8206], ["As", "2i", 0.291, 0.8725, 0.9666]], "relaxed_in": "r²SCAN+rVV10", "starting_structure": "a measured one from the Crystallography Open Database"}, "ground_state": {"method": "r²SCAN+rVV10", "program": "dft", "energy_above_hull_meV_per_atom": 0, "magnetic_order": "none"}, "notes_on_the_results": {"notes": ["The remaining notes are on the crystal's structure and ground state.", "At its size, the gap in r²SCAN+rVV10 is typically 20 to 40% too narrow, by our tests, and can be under half the real one."]}, "run_times": {"this_property": ["r²SCAN+rVV10 single point with band energies, 3 runs (20 atoms, 3×3×3 k-mesh): from 26 s (bands at 62 k-points) to 59 s (bands at 265 k-points) on 16 vCPUs (AMD EPYC), summing to 2.4 min.", "r²SCAN+rVV10 single point with band energies, 2 runs (20 atoms, 3×3×3 k-mesh): 4 s (bands at 295 k-points) and 4 s (bands at 320 k-points) on one H100 GPU.", "BoltzTraP2, band interpolation and Boltzmann transport (20 atoms, 4 bands, 582 irreducible k-points): 6 s on 4 vCPUs (Intel Xeon).", "Together these used 39 vCPU-minutes and 9 s of an H100."]}}